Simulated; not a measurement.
{"formula": "FeIrAs6", "space_group": "C2/m", "property": "magnetic ground state among collinear orders", "method": {"name": "r²SCAN", "program": "dft", "known_error": "On metals of V to Ni other than oxides and halides in our tests, it told rightly whether a magnet has a net moment or is an antiferromagnet in 82 of 96, made strong magnets' net moments 14% too large on average, and gave moments to 13 of 22 that have no magnetic order. Its competing phases and elements may have used any of our builds. Put on one zero, their energies agreed within 0.13 meV per atom in nine of ten, but about one magnetic run in fifty ended in another state."}, "notes": ["The moments are spins alone, and a site's is that within a sphere whose radius is about 0.4 of its atom's shortest bond.", "The values with spin–orbit coupling rest on a further run, with no atom moved and the spins started along c. All the others leave it out.", "r²SCAN puts the magnetic metals Cr, Fe and Co too low in energy beside many of their compounds, so one that has been made can seem unstable, most of all where that element is among its competing phases.", "Plain r²SCAN's moments in the antiferromagnetic metals that we tested were about right where the measured ones are large, but 1 to 2 μB too high where those are about 2 μB or less. Plain r²SCAN also gives moments, small or large, to many metals that have no magnetic order."], "caution": "Some of these results are doubtful; see the notes after them.", "values": {"magnetic_order": "antiferromagnetic", "kind_of_order_is_decided_in_this_method": true, "net_moment_μB_per_formula_unit": 0.0, "site_moments_μB": {"Fe": [1.21, -1.21]}, "with_spin_orbit": {"sizes_of_spin_moments_μB": {"Fe": 1.23}}, "without_it_on_the_same_k_points": {"sizes_of_spin_moments_μB": {"Fe": 1.23}}, "list_of_orders": [{"order": "the ground state's order (spins opposed in all of the Fe–Fe pairs at 4.21 Å and none at 5.95 Å)", "energy_meV_per_magnetic_atom": -7.4}, {"order": "spins opposed in all of the Fe–Fe pairs at 4.21 Å and all at 5.95 Å", "energy_meV_per_magnetic_atom": -6.1}, {"order": "spins opposed in all of the Fe–Fe pairs at 4.21 Å and half at 5.95 Å", "energy_meV_per_magnetic_atom": -4.5}, {"order": "parallel spins", "energy_meV_per_magnetic_atom": 0}]}, "structure": {"cell": {"a": 11.902, "b": 8.419, "c": 8.417, "beta": 135.02}, "sites": [["Fe", "4e", 0.25, 0.25, 0], ["Ir", "4f", 0.25, 0.25, 0.5], ["As", "4i", 0.1428, 0, 0.2955], ["As", "4i", 0.1517, 0, 0.9983], ["As", "8j", 0.0056, 0.3468, 0.6531], ["As", "8j", 0.1534, 0.3528, 0.1479]], "relaxed_in": "r²SCAN", "starting_structure": "a guess, made by putting other elements into another crystal's structure, and relaxing or resizing it with learned potentials"}, "ground_state": {"method": "r²SCAN", "program": "dft", "energy_above_hull_meV_per_atom": 14}, "notes_on_the_results": {"notes": ["By their coarse meshes of k-points, the list's energies can be several meV off.", "Spins are opposed in all of the Fe–Fe pairs at 4.21 Å and in none at 5.95 Å. The spins form alternating (010) layers, 4.2 Å apart.", "This is the lowest state found from 15 collinear starts. The list's distances and energies, per Fe, are from rougher runs with fewer k-points, on the structure relaxed from parallel spins. With the full k-points, and relaxed only where that promised a gain, this state lies 8.4 meV per Fe below parallel spins. Relaxing this order promised next to no gain, so its structure is the one to which the parallel start relaxed. The list leaves out further states, from +4.3 up.", "The ground state's bands, in r²SCAN, touch or overlap only slightly, and that functional can close a real gap."]}}